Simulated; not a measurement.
{"material": "amorphous Zr₀.₆Si₀.₄O₁.₄₅N₀.₃₆ on 4H-SiC", "family": "amorphous insulators on GaN and silicon carbide", "design": {"channel": "4H-SiC", "host": "Zr", "guest": "Si", "share": 0.4, "nitrogen": 0.2}, "what": "one periodic stack of amorphous Zr₀.₆Si₀.₄O₁.₄₅N₀.₃₆ and 4H-SiC(0001), with two interfaces", "formula": "Zr21C120H24N14O61Si134", "method": "Quenched from the melt with the learned potential PET-MAD, and partly relaxed in r²SCAN with the channel's inner planes held. The barriers use this stack's line-up, HSE06 edges for the channel, and dielectric-dependent PBE0 edges for the vibrating glass. The channel is two mirrored halves, whose backs are capped with hydrogen and face each other across a gap.", "check_against_measurements": {"summary": "Barriers for holes were compared with 18 photoemission values from three groups, mostly of simple oxides on GaN. A change of insulator within one group's values was 0.63 eV off, against 1.03 eV for predicting no change, but among the metal oxides alone it was hardly better than predicting no change. Barriers for electrons failed the same check (1.6 eV off, no better than no change), and oxynitrides, the interface's own dipole and the other properties are unchecked.", "properties": {"barrier for holes": {"bar": "missed, with an error in a change of 0.63 eV, where 0.5 was allowed and predicting no change gives 1.03", "least_change_taken_as_resolved": "0.65 eV"}}, "failed": {"barrier for electrons": "an error in a change of 1.63 eV, against a bar of 0.50 and 1.60 for predicting no change"}}, "known_limit": "Against 12 measured cases on GaN and SiC, ten of this method's conduction edges were within about 0.8 eV, as often high as low. MgO's was about 3 eV too low, and that of an oxide of Al and Ti 1.5 eV too high. So a change in the barrier for electrons between insulators was no better than predicting none.", "caveats": ["By our own rule, a cell is partly crystallised if its cations' strongest Bragg peak is over half a perfect crystal's. Glassy ones have 0.15 to 0.4 of it, and some lie between.", "The hybrid's gaps of these glasses can miss those of real films by about 2 eV either way. Silica's is 9.9 eV against a measured 8.9 (Afanas'ev and Stesmans, 2000), and MgO's barriers on GaN are 2.3 eV for holes and 0.1 for electrons, against a measured 1.2 and 2.8 (Supardan and colleagues, 2019)."], "quench_ps": 13.8, "partly_crystallised": false, "strongest_bragg_peak_of_the_cations": 0.267, "barriers_ev": {"electrons": 0.885, "holes": 1.384}, "r2scan_gap_at_one_k_point_ev": 2.472, "largest_force_left_ev_angstrom": 0.084, "structure_from_learned_potential": {"lattice_angstrom": [[9.228, 5.328, 0.0], [-9.228, 5.328, 0.0], [0.0, 0.0, 45.019]], "sites_fractional": [["Si", 0.9979, 0.5031, 0.6104], ["Si", 0.1717, 0.8421, 0.6092], ["Si", 0.0035, 0.0085, 0.6085], ["Si", 0.1701, 0.3418, 0.6093], ["Si", 0.3336, 0.672, 0.6083], ["Si", 0.3382, 0.1733, 0.6079], ["Si", 0.4992, 0.5063, 0.6103], ["Si", 0.6682, 0.8366, 0.6072], ["Si", 0.5023, 0.0028, 0.6072], ["Si", 0.6691, 0.3418, 0.6098], ["Si", 0.8341, 0.6712, 0.6092], ["Si", 0.8352, 0.1651, 0.6102], ["C", 0.1655, 0.6718, 0.596], ["C", 0.3354, 0.0043, 0.5938], ["C", 0.1701, 0.173, 0.5954], ["C", 0.3344, 0.5057, 0.5943], ["C", 0.501, 0.8366, 0.5942], ["C", 0.502, 0.3398, 0.5953], ["C", 0.6681, 0.6688, 0.5946], ["C", 0.8366, 0.0034, 0.594], ["C", 0.6706, 0.1717, 0.5963], ["C", 0.8351, 0.5059, 0.5948], ["C", 0.0031, 0.8394, 0.5964], ["C", 0.9995, 0.3358, 0.5962], ["Si", 0.166, 0.6675, 0.5533], ["Si", 0.3333, 0.0003, 0.5523], ["Si", 0.1673, 0.1681, 0.553], ["Si", 0.3337, 0.5009, 0.5529], ["Si", 0.4999, 0.8334, 0.5525], ["Si", 0.5005, 0.3349, 0.5532], ["Si", 0.6666, 0.6662, 0.5529], ["Si", 0.8341, 0.0008, 0.5525], ["Si", 0.6679, 0.1679, 0.5534], ["Si", 0.8334, 0.501, 0.5531], ["Si", 0.0004, 0.8341, 0.5532], ["Si", 0.9996, 0.3337, 0.5536], ["C", 0.1667, 0.5, 0.5389], ["C", 0.3333, 0.8333, 0.5389], ["C", 0.1667, 1.0, 0.5389], ["C", 0.3333, 0.3333, 0.5389], ["C", 0.5, 0.6667, 0.5389], ["C", 0.5, 0.1667, 0.5389], ["C", 0.6667, 0.5, 0.5389], ["C", 0.8333, 0.8333, 0.5389], ["C", 0.6667, 1.0, 0.5389], ["C", 0.8333, 0.3333, 0.5389], ["C", 0.0, 0.6667, 0.5389], ["C", 0.0, 0.1667, 0.5389], ["Si", 0.1667, 0.5, 0.4969], ["Si", 0.3333, 0.8333, 0.4969], ["Si", 0.1667, 1.0, 0.4969], ["Si", 0.3333, 0.3333, 0.4969], ["Si", 0.5, 0.6667, 0.4969], ["Si", 0.5, 0.1667, 0.4969], ["Si", 0.6667, 0.5, 0.4969], ["Si", 0.8333, 0.8333, 0.4969], ["Si", 0.6667, 1.0, 0.4969], ["Si", 0.8333, 0.3333, 0.4969], ["Si", 0.0, 0.6667, 0.4969], ["Si", 0.0, 0.1667, 0.4969], ["C", 0.1667, 0.6667, 0.4829], ["C", 0.3333, 0.0, 0.4829], ["C", 0.1667, 0.1667, 0.4829], ["C", 0.3333, 0.5, 0.4829], ["C", 0.5, 0.8333, 0.4829], ["C", 0.5, 0.3333, 0.4829], ["C", 0.6667, 0.6667, 0.4829], ["C", 0.8333, 0.0, 0.4829], ["C", 0.6667, 0.1667, 0.4829], ["C", 0.8333, 0.5, 0.4829], ["C", 0.0, 0.8333, 0.4829], ["C", 0.0, 0.3333, 0.4829], ["Si", 0.1667, 0.6667, 0.4409], ["Si", 0.3333, 0.0, 0.4409], ["Si", 0.1667, 0.1667, 0.4409], ["Si", 0.3333, 0.5, 0.4409], ["Si", 0.5, 0.8333, 0.4409], ["Si", 0.5, 0.3333, 0.4409], ["Si", 0.6667, 0.6667, 0.4409], ["Si", 0.8333, 0.0, 0.4409], ["Si", 0.6667, 0.1667, 0.4409], ["Si", 0.8333, 0.5, 0.4409], ["Si", 0.0, 0.8333, 0.4409], ["Si", 0.0, 0.3333, 0.4409], ["C", 1.0, 0.5, 0.4271], ["C", 0.1667, 0.8333, 0.4271], ["C", 0.0, 0.0, 0.4271], ["C", 0.1667, 0.3333, 0.4271], ["C", 0.3333, 0.6667, 0.4271], ["C", 0.3333, 0.1667, 0.4271], ["C", 0.5, 0.5, 0.4271], ["C", 0.6667, 0.8333, 0.4271], ["C", 0.5, 1.0, 0.4271], ["C", 0.6667, 0.3333, 0.4271], ["C", 0.8333, 0.6667, 0.4271], ["C", 0.8333, 0.1667, 0.4271], ["Si", 1.0, 0.5, 0.385], ["Si", 0.1667, 0.8333, 0.385], ["Si", 0.0, 0.0, 0.385], ["Si", 0.1667, 0.3333, 0.385], ["Si", 0.3333, 0.6667, 0.385], ["Si", 0.3333, 0.1667, 0.385], ["Si", 0.5, 0.5, 0.385], ["Si", 0.6667, 0.8333, 0.385], ["Si", 0.5, 1.0, 0.385], ["Si", 0.6667, 0.3333, 0.385], ["Si", 0.8333, 0.6667, 0.385], ["Si", 0.8333, 0.1667, 0.385], ["C", 0.1667, 0.6667, 0.371], ["C", 0.3333, 0.0, 0.371], ["C", 0.1667, 0.1667, 0.371], ["C", 0.3333, 0.5, 0.371], ["C", 0.5, 0.8333, 0.371], ["C", 0.5, 0.3333, 0.371], ["C", 0.6667, 0.6667, 0.371], ["C", 0.8333, 0.0, 0.371], ["C", 0.6667, 0.1667, 0.371], ["C", 0.8333, 0.5, 0.371], ["C", 0.0, 0.8333, 0.371], ["C", 0.0, 0.3333, 0.371], ["H", 0.1667, 0.6667, 0.3472], ["H", 0.3333, 0.0, 0.3472], ["H", 0.1667, 0.1667, 0.3472], ["H", 0.3333, 0.5, 0.3472], ["H", 0.5, 0.8333, 0.3472], ["H", 0.5, 0.3333, 0.3472], ["H", 0.6667, 0.6667, 0.3472], ["H", 0.8333, 0.0, 0.3472], ["H", 0.6667, 0.1667, 0.3472], ["H", 0.8333, 0.5, 0.3472], ["H", 0.0, 0.8333, 0.3472], ["H", 0.0, 0.3333, 0.3472], ["Si", 0.9922, 0.4968, 0.9986], ["Si", 0.1723, 0.8319, 0.0012], ["Si", 0.9989, 0.9971, 0.0003], ["Si", 0.1685, 0.3334, 0.999], ["Si", 0.3299, 0.6623, 0.0002], ["Si", 0.3357, 0.1642, 0.0004], ["Si", 0.5021, 0.5036, 0.9996], ["Si", 0.6662, 0.8357, 0.9997], ["Si", 0.5026, 0.9989, 0.001], ["Si", 0.6645, 0.3311, 0.0017], ["Si", 0.8417, 0.6722, 0.9967], ["Si", 0.8328, 0.1645, 0.0002], ["C", 0.1626, 0.6603, 0.014], ["C", 0.3369, 0.0005, 0.0148], ["C", 0.1676, 0.1656, 0.0126], ["C", 0.3335, 0.4988, 0.0142], ["C", 0.4976, 0.8301, 0.0139], ["C", 0.4986, 0.3342, 0.014], ["C", 0.6721, 0.6703, 0.0119], ["C", 0.8338, 0.9994, 0.0144], ["C", 0.6684, 0.1663, 0.0152], ["C", 0.8306, 0.5016, 0.0131], ["C", 0.0038, 0.8336, 0.0138], ["C", 0.0, 0.333, 0.0123], ["Si", 0.1655, 0.6649, 0.0559], ["Si", 0.3342, 0.0003, 0.0564], ["Si", 0.167, 0.1666, 0.0555], ["Si", 0.3332, 0.4998, 0.0559], ["Si", 0.4995, 0.8327, 0.056], ["Si", 0.4994, 0.3335, 0.056], ["Si", 0.6683, 0.6676, 0.055], ["Si", 0.8332, 0.9997, 0.0561], ["Si", 0.6671, 0.1665, 0.0565], ["Si", 0.8331, 0.5011, 0.0556], ["Si", 0.0001, 0.8329, 0.0557], ["Si", 0.0001, 0.3337, 0.0553], ["C", 0.1667, 0.5, 0.0698], ["C", 0.3333, 0.8333, 0.0698], ["C", 0.1667, 1.0, 0.0698], ["C", 0.3333, 0.3333, 0.0698], ["C", 0.5, 0.6667, 0.0698], ["C", 0.5, 0.1667, 0.0698], ["C", 0.6667, 0.5, 0.0698], ["C", 0.8333, 0.8333, 0.0698], ["C", 0.6667, 1.0, 0.0698], ["C", 0.8333, 0.3333, 0.0698], ["C", 0.0, 0.6667, 0.0698], ["C", 0.0, 0.1667, 0.0698], ["Si", 0.1667, 0.5, 0.1119], ["Si", 0.3333, 0.8333, 0.1119], ["Si", 0.1667, 1.0, 0.1119], ["Si", 0.3333, 0.3333, 0.1119], ["Si", 0.5, 0.6667, 0.1119], ["Si", 0.5, 0.1667, 0.1119], ["Si", 0.6667, 0.5, 0.1119], ["Si", 0.8333, 0.8333, 0.1119], ["Si", 0.6667, 1.0, 0.1119], ["Si", 0.8333, 0.3333, 0.1119], ["Si", 0.0, 0.6667, 0.1119], ["Si", 0.0, 0.1667, 0.1119], ["C", 0.1667, 0.6667, 0.1259], ["C", 0.3333, 0.0, 0.1259], ["C", 0.1667, 0.1667, 0.1259], ["C", 0.3333, 0.5, 0.1259], ["C", 0.5, 0.8333, 0.1259], ["C", 0.5, 0.3333, 0.1259], ["C", 0.6667, 0.6667, 0.1259], ["C", 0.8333, 0.0, 0.1259], ["C", 0.6667, 0.1667, 0.1259], ["C", 0.8333, 0.5, 0.1259], ["C", 0.0, 0.8333, 0.1259], ["C", 0.0, 0.3333, 0.1259], ["Si", 0.1667, 0.6667, 0.1678], ["Si", 0.3333, 0.0, 0.1678], ["Si", 0.1667, 0.1667, 0.1678], ["Si", 0.3333, 0.5, 0.1678], ["Si", 0.5, 0.8333, 0.1678], ["Si", 0.5, 0.3333, 0.1678], ["Si", 0.6667, 0.6667, 0.1678], ["Si", 0.8333, 0.0, 0.1678], ["Si", 0.6667, 0.1667, 0.1678], ["Si", 0.8333, 0.5, 0.1678], ["Si", 0.0, 0.8333, 0.1678], ["Si", 0.0, 0.3333, 0.1678], ["C", 1.0, 0.5, 0.1816], ["C", 0.1667, 0.8333, 0.1816], ["C", 0.0, 0.0, 0.1816], ["C", 0.1667, 0.3333, 0.1816], ["C", 0.3333, 0.6667, 0.1816], ["C", 0.3333, 0.1667, 0.1816], ["C", 0.5, 0.5, 0.1816], ["C", 0.6667, 0.8333, 0.1816], ["C", 0.5, 1.0, 0.1816], ["C", 0.6667, 0.3333, 0.1816], ["C", 0.8333, 0.6667, 0.1816], ["C", 0.8333, 0.1667, 0.1816], ["Si", 1.0, 0.5, 0.2237], ["Si", 0.1667, 0.8333, 0.2237], ["Si", 0.0, 0.0, 0.2237], ["Si", 0.1667, 0.3333, 0.2237], ["Si", 0.3333, 0.6667, 0.2237], ["Si", 0.3333, 0.1667, 0.2237], ["Si", 0.5, 0.5, 0.2237], ["Si", 0.6667, 0.8333, 0.2237], ["Si", 0.5, 1.0, 0.2237], ["Si", 0.6667, 0.3333, 0.2237], ["Si", 0.8333, 0.6667, 0.2237], ["Si", 0.8333, 0.1667, 0.2237], ["C", 0.1667, 0.6667, 0.2377], ["C", 0.3333, 0.0, 0.2377], ["C", 0.1667, 0.1667, 0.2377], ["C", 0.3333, 0.5, 0.2377], ["C", 0.5, 0.8333, 0.2377], ["C", 0.5, 0.3333, 0.2377], ["C", 0.6667, 0.6667, 0.2377], ["C", 0.8333, 0.0, 0.2377], ["C", 0.6667, 0.1667, 0.2377], ["C", 0.8333, 0.5, 0.2377], ["C", 0.0, 0.8333, 0.2377], ["C", 0.0, 0.3333, 0.2377], ["H", 0.1667, 0.6667, 0.2615], ["H", 0.3333, 0.0, 0.2615], ["H", 0.1667, 0.1667, 0.2615], ["H", 0.3333, 0.5, 0.2615], ["H", 0.5, 0.8333, 0.2615], ["H", 0.5, 0.3333, 0.2615], ["H", 0.6667, 0.6667, 0.2615], ["H", 0.8333, 0.0, 0.2615], ["H", 0.6667, 0.1667, 0.2615], ["H", 0.8333, 0.5, 0.2615], ["H", 0.0, 0.8333, 0.2615], ["H", 0.0, 0.3333, 0.2615], ["O", 0.2901, 0.5916, 0.9064], ["N", 0.9295, 0.7189, 0.8154], ["Zr", 0.8315, 0.4851, 0.6758], ["O", 0.3824, 0.3452, 0.9125], ["Zr", 0.0989, 0.18, 0.7875], ["N", 0.6036, 0.2436, 0.8592], ["O", 0.3583, 0.1546, 0.9632], ["O", 0.282, 0.4145, 0.7992], ["O", 0.777, 0.3178, 0.7016], ["O", 0.3501, 0.9884, 0.7884], ["Zr", 0.0417, 0.5781, 0.8199], ["Zr", 0.0214, 0.8576, 0.6815], ["O", 0.7095, 0.7657, 0.7499], ["N", 0.4944, 0.1661, 0.9136], ["Zr", 0.335, 0.4769, 0.9362], ["O", 0.5545, 0.2716, 0.7358], ["O", 0.2981, 0.0678, 0.8709], ["Zr", 0.3266, 0.1577, 0.7207], ["N", 0.4954, 0.5232, 0.6482], ["Zr", 0.6171, 0.5384, 0.7464], ["O", 0.9887, 0.9855, 0.9641], ["O", 0.6623, 0.5335, 0.8514], ["Si", 0.6817, 0.2266, 0.7296], ["O", 0.9794, 0.6772, 0.6966], ["O", 0.9893, 0.1882, 0.6938], ["O", 0.3472, 0.1586, 0.6444], ["Si", 0.9081, 0.0651, 0.6685], ["O", 0.2857, 0.175, 0.7655], ["N", 0.8014, 0.4283, 0.8169], ["Si", 0.674, 0.006, 0.9484], ["O", 0.4996, 0.2708, 0.8058], ["Si", 0.3445, 0.1322, 0.7953], ["Zr", 0.5561, 0.047, 0.8785], ["O", 0.6904, 0.5577, 0.7033], ["Si", 0.1204, 0.3067, 0.7142], ["O", 0.9623, 0.4904, 0.9624], ["O", 0.1982, 0.83, 0.9662], ["O", 0.874, 0.8974, 0.8435], ["Zr", 0.2655, 0.114, 0.9133], ["O", 0.3875, 0.0482, 0.6928], ["Zr", 0.301, 0.6905, 0.8632], ["O", 0.9843, 0.5033, 0.6464], ["Zr", 0.874, 0.0113, 0.8801], ["O", 0.1072, 0.9165, 0.9227], ["O", 0.4975, 0.5151, 0.9637], ["Zr", 0.659, 0.6861, 0.6711], ["O", 0.2688, 0.6812, 0.8059], ["O", 0.6779, 0.361, 0.6454], ["O", 0.7969, 0.2916, 0.7572], ["Si", 0.9484, 0.858, 0.9389], ["O", 0.178, 0.3373, 0.9625], ["O", 0.2634, 0.2907, 0.7054], ["O", 0.4262, 0.4986, 0.7474], ["Zr", 0.4482, 0.8775, 0.799], ["Si", 0.7655, 0.0924, 0.8191], ["Si", 0.6426, 0.273, 0.8228], ["O", 0.0515, 0.4906, 0.7777], ["O", 0.3647, 0.8596, 0.8981], ["Si", 0.9458, 0.3157, 0.7707], ["N", 0.523, 0.0149, 0.9621], ["O", 0.8385, 0.1369, 0.6466], ["O", 0.8413, 0.9097, 0.6879], ["Zr", 0.2733, 0.5479, 0.7664], ["O", 0.1884, 0.4808, 0.7085], ["O", 0.7583, 0.4704, 0.9157], ["Zr", 0.0662, 0.8896, 0.8427], ["N", 0.8763, 0.691, 0.9579], ["Zr", 0.3185, 0.524, 0.6705], ["O", 0.9776, 0.9733, 0.7783], ["Zr", 0.7984, 0.8198, 0.7945], ["O", 0.507, 0.7027, 0.6964], ["O", 0.8384, 0.6811, 0.6467], ["O", 0.6828, 0.9271, 0.8023], ["O", 0.6871, 0.0166, 0.9128], ["Si", 0.2467, 0.1779, 0.8556], ["O", 0.6451, 0.3107, 0.9655], ["O", 0.6748, 0.8416, 0.6427], ["O", 0.3223, 0.6509, 0.9635], ["Si", 0.5145, 0.165, 0.95], ["O", 0.0402, 0.6383, 0.9157], ["Si", 0.3611, 0.0244, 0.6583], ["O", 0.8158, 0.145, 0.9639], ["O", 0.0081, 0.021, 0.6461], ["O", 0.1313, 0.9881, 0.713], ["N", 0.1011, 0.1268, 0.8782], ["O", 0.6313, 0.0545, 0.7284], ["Zr", 0.2408, 0.7408, 0.9312], ["O", 0.6387, 0.1306, 0.8072], ["O", 0.4507, 0.8997, 0.8443], ["O", 0.3821, 0.3411, 0.8562], ["Zr", 0.4665, 0.4999, 0.8255], ["O", 0.4537, 0.6483, 0.8461], ["N", 0.6529, 0.5826, 0.7951], ["Zr", 0.5844, 0.3742, 0.8888], ["O", 0.1145, 0.51, 0.8512], ["O", 0.4837, 0.9981, 0.6436], ["Si", 0.7652, 0.5644, 0.821], ["O", 0.3232, 0.6723, 0.6445], ["O", 0.1798, 0.3557, 0.6453], ["Si", 0.8986, 0.5619, 0.9372], ["O", 0.6627, 0.8597, 0.9634], ["N", 0.0733, 0.2903, 0.7508], ["O", 0.1934, 0.8807, 0.6478], ["N", 0.9247, 0.208, 0.8013], ["O", 0.1505, 0.7647, 0.8493], ["N", 0.4311, 0.7631, 0.7589], ["Zr", 0.5887, 0.8474, 0.7299], ["N", 0.2068, 0.1039, 0.8204], ["O", 0.8487, 0.8679, 0.9131], ["N", 0.7568, 0.0812, 0.8562]]}, "structure_after_r2scan": {"lattice_angstrom": [[9.228, 5.328, 0.0], [-9.228, 5.328, 0.0], [0.0, 0.0, 45.019]], "sites_fractional": [["Si", 0.9965, 0.5007, 0.6103], ["Si", 0.1701, 0.8399, 0.6089], ["Si", 0.0016, 0.006, 0.6082], ["Si", 0.1683, 0.3389, 0.609], ["Si", 0.3319, 0.6697, 0.6084], ["Si", 0.3366, 0.1707, 0.6077], ["Si", 0.4972, 0.5038, 0.6101], ["Si", 0.6671, 0.8346, 0.6074], ["Si", 0.5008, 0.001, 0.6072], ["Si", 0.6674, 0.3393, 0.6096], ["Si", 0.8326, 0.6687, 0.6091], ["Si", 0.8337, 0.1627, 0.61], ["C", 0.1643, 0.6699, 0.5959], ["C", 0.3341, 0.0024, 0.5937], ["C", 0.1687, 0.1707, 0.5953], ["C", 0.3327, 0.5037, 0.5942], ["C", 0.4999, 0.8349, 0.5943], ["C", 0.5004, 0.3375, 0.5952], ["C", 0.6669, 0.6671, 0.5946], ["C", 0.8349, 0.0013, 0.5939], ["C", 0.6692, 0.1697, 0.5963], ["C", 0.8339, 0.5038, 0.5948], ["C", 0.0016, 0.8373, 0.5963], ["C", 0.9982, 0.3337, 0.5961], ["Si", 0.1658, 0.6671, 0.5533], ["Si", 0.3331, 0.9999, 0.5523], ["Si", 0.1671, 0.1677, 0.553], ["Si", 0.3334, 0.5006, 0.5528], ["Si", 0.4998, 0.8331, 0.5526], ["Si", 0.5002, 0.3346, 0.5532], ["Si", 0.6664, 0.6658, 0.5529], ["Si", 0.8338, 0.0004, 0.5525], ["Si", 0.6678, 0.1675, 0.5534], ["Si", 0.8332, 0.5006, 0.5531], ["Si", 0.0001, 0.8337, 0.5532], ["Si", 0.9993, 0.3333, 0.5535], ["C", 0.1667, 0.5, 0.5389], ["C", 0.3333, 0.8333, 0.5389], ["C", 0.1667, 1.0, 0.5389], ["C", 0.3333, 0.3333, 0.5389], ["C", 0.5, 0.6667, 0.5389], ["C", 0.5, 0.1667, 0.5389], ["C", 0.6667, 0.5, 0.5389], ["C", 0.8333, 0.8333, 0.5389], ["C", 0.6667, 1.0, 0.5389], ["C", 0.8333, 0.3333, 0.5389], ["C", 0.0, 0.6667, 0.5389], ["C", 0.0, 0.1667, 0.5389], ["Si", 0.1667, 0.5, 0.4969], ["Si", 0.3333, 0.8333, 0.4969], ["Si", 0.1667, 1.0, 0.4969], ["Si", 0.3333, 0.3333, 0.4969], ["Si", 0.5, 0.6667, 0.4969], ["Si", 0.5, 0.1667, 0.4969], ["Si", 0.6667, 0.5, 0.4969], ["Si", 0.8333, 0.8333, 0.4969], ["Si", 0.6667, 1.0, 0.4969], ["Si", 0.8333, 0.3333, 0.4969], ["Si", 0.0, 0.6667, 0.4969], ["Si", 0.0, 0.1667, 0.4969], ["C", 0.1667, 0.6667, 0.4829], ["C", 0.3333, 0.0, 0.4829], ["C", 0.1667, 0.1667, 0.4829], ["C", 0.3333, 0.5, 0.4829], ["C", 0.5, 0.8333, 0.4829], ["C", 0.5, 0.3333, 0.4829], ["C", 0.6667, 0.6667, 0.4829], ["C", 0.8333, 0.0, 0.4829], ["C", 0.6667, 0.1667, 0.4829], ["C", 0.8333, 0.5, 0.4829], ["C", 0.0, 0.8333, 0.4829], ["C", 0.0, 0.3333, 0.4829], ["Si", 0.1667, 0.6667, 0.4409], ["Si", 0.3333, 0.0, 0.4409], ["Si", 0.1667, 0.1667, 0.4409], ["Si", 0.3333, 0.5, 0.4409], ["Si", 0.5, 0.8333, 0.4409], ["Si", 0.5, 0.3333, 0.4409], ["Si", 0.6667, 0.6667, 0.4409], ["Si", 0.8333, 0.0, 0.4409], ["Si", 0.6667, 0.1667, 0.4409], ["Si", 0.8333, 0.5, 0.4409], ["Si", 0.0, 0.8333, 0.4409], ["Si", 0.0, 0.3333, 0.4409], ["C", 1.0, 0.5, 0.4271], ["C", 0.1667, 0.8333, 0.4271], ["C", 0.0, 0.0, 0.4271], ["C", 0.1667, 0.3333, 0.4271], ["C", 0.3333, 0.6667, 0.4271], ["C", 0.3333, 0.1667, 0.4271], ["C", 0.5, 0.5, 0.4271], ["C", 0.6667, 0.8333, 0.4271], ["C", 0.5, 1.0, 0.4271], ["C", 0.6667, 0.3333, 0.4271], ["C", 0.8333, 0.6667, 0.4271], ["C", 0.8333, 0.1667, 0.4271], ["Si", 1.0, 0.5, 0.385], ["Si", 0.1667, 0.8333, 0.385], ["Si", 0.0, 0.0, 0.385], ["Si", 0.1667, 0.3333, 0.385], ["Si", 0.3333, 0.6667, 0.385], ["Si", 0.3333, 0.1667, 0.385], ["Si", 0.5, 0.5, 0.385], ["Si", 0.6667, 0.8333, 0.385], ["Si", 0.5, 1.0, 0.385], ["Si", 0.6667, 0.3333, 0.385], ["Si", 0.8333, 0.6667, 0.385], ["Si", 0.8333, 0.1667, 0.385], ["C", 0.1667, 0.6667, 0.371], ["C", 0.3333, 0.0, 0.371], ["C", 0.1667, 0.1667, 0.371], ["C", 0.3333, 0.5, 0.371], ["C", 0.5, 0.8333, 0.371], ["C", 0.5, 0.3333, 0.371], ["C", 0.6667, 0.6667, 0.371], ["C", 0.8333, 0.0, 0.371], ["C", 0.6667, 0.1667, 0.371], ["C", 0.8333, 0.5, 0.371], ["C", 0.0, 0.8333, 0.371], ["C", 0.0, 0.3333, 0.371], ["H", 0.1667, 0.6667, 0.3472], ["H", 0.3333, 0.0, 0.3472], ["H", 0.1667, 0.1667, 0.3472], ["H", 0.3333, 0.5, 0.3472], ["H", 0.5, 0.8333, 0.3472], ["H", 0.5, 0.3333, 0.3472], ["H", 0.6667, 0.6667, 0.3472], ["H", 0.8333, 0.0, 0.3472], ["H", 0.6667, 0.1667, 0.3472], ["H", 0.8333, 0.5, 0.3472], ["H", 0.0, 0.8333, 0.3472], ["H", 0.0, 0.3333, 0.3472], ["Si", 0.9912, 0.4944, 0.9987], ["Si", 0.1713, 0.8299, 0.0008], ["Si", 0.9964, 0.9938, 0.0002], ["Si", 0.1667, 0.3302, 0.9991], ["Si", 0.3288, 0.6596, 0.0003], ["Si", 0.334, 0.1616, 0.0004], ["Si", 0.5008, 0.5008, 0.9996], ["Si", 0.6649, 0.8332, 1.0], ["Si", 0.5016, 0.9966, 0.0012], ["Si", 0.6628, 0.3282, 0.0015], ["Si", 0.8396, 0.6686, 0.9969], ["Si", 0.8316, 0.1623, 0.0003], ["C", 0.1616, 0.6587, 0.0139], ["C", 0.3355, 0.9983, 0.0147], ["C", 0.1657, 0.1624, 0.0124], ["C", 0.3324, 0.4962, 0.0142], ["C", 0.4964, 0.8278, 0.014], ["C", 0.4975, 0.3319, 0.014], ["C", 0.6706, 0.6679, 0.012], ["C", 0.8328, 0.9974, 0.0145], ["C", 0.6676, 0.1646, 0.0153], ["C", 0.8292, 0.4984, 0.0131], ["C", 0.0026, 0.8313, 0.0136], ["C", 0.9991, 0.331, 0.0123], ["Si", 0.1653, 0.6645, 0.0557], ["Si", 0.3339, 0.9998, 0.0563], ["Si", 0.1667, 0.1659, 0.0554], ["Si", 0.3329, 0.4993, 0.0558], ["Si", 0.4991, 0.8322, 0.056], ["Si", 0.4991, 0.3331, 0.0559], ["Si", 0.6681, 0.6672, 0.055], ["Si", 0.833, 0.9993, 0.056], ["Si", 0.667, 0.1663, 0.0564], ["Si", 0.8326, 0.5004, 0.0555], ["Si", 1.0, 0.8325, 0.0556], ["Si", 0.9999, 0.3333, 0.0553], ["C", 0.1667, 0.5, 0.0698], ["C", 0.3333, 0.8333, 0.0698], ["C", 0.1667, 1.0, 0.0698], ["C", 0.3333, 0.3333, 0.0698], ["C", 0.5, 0.6667, 0.0698], ["C", 0.5, 0.1667, 0.0698], ["C", 0.6667, 0.5, 0.0698], ["C", 0.8333, 0.8333, 0.0698], ["C", 0.6667, 1.0, 0.0698], ["C", 0.8333, 0.3333, 0.0698], ["C", 0.0, 0.6667, 0.0698], ["C", 0.0, 0.1667, 0.0698], ["Si", 0.1667, 0.5, 0.1119], ["Si", 0.3333, 0.8333, 0.1119], ["Si", 0.1667, 1.0, 0.1119], ["Si", 0.3333, 0.3333, 0.1119], ["Si", 0.5, 0.6667, 0.1119], ["Si", 0.5, 0.1667, 0.1119], ["Si", 0.6667, 0.5, 0.1119], ["Si", 0.8333, 0.8333, 0.1119], ["Si", 0.6667, 1.0, 0.1119], ["Si", 0.8333, 0.3333, 0.1119], ["Si", 0.0, 0.6667, 0.1119], ["Si", 0.0, 0.1667, 0.1119], ["C", 0.1667, 0.6667, 0.1259], ["C", 0.3333, 0.0, 0.1259], ["C", 0.1667, 0.1667, 0.1259], ["C", 0.3333, 0.5, 0.1259], ["C", 0.5, 0.8333, 0.1259], ["C", 0.5, 0.3333, 0.1259], ["C", 0.6667, 0.6667, 0.1259], ["C", 0.8333, 0.0, 0.1259], ["C", 0.6667, 0.1667, 0.1259], ["C", 0.8333, 0.5, 0.1259], ["C", 0.0, 0.8333, 0.1259], ["C", 0.0, 0.3333, 0.1259], ["Si", 0.1667, 0.6667, 0.1678], ["Si", 0.3333, 0.0, 0.1678], ["Si", 0.1667, 0.1667, 0.1678], ["Si", 0.3333, 0.5, 0.1678], ["Si", 0.5, 0.8333, 0.1678], ["Si", 0.5, 0.3333, 0.1678], ["Si", 0.6667, 0.6667, 0.1678], ["Si", 0.8333, 0.0, 0.1678], ["Si", 0.6667, 0.1667, 0.1678], ["Si", 0.8333, 0.5, 0.1678], ["Si", 0.0, 0.8333, 0.1678], ["Si", 0.0, 0.3333, 0.1678], ["C", 1.0, 0.5, 0.1816], ["C", 0.1667, 0.8333, 0.1816], ["C", 0.0, 0.0, 0.1816], ["C", 0.1667, 0.3333, 0.1816], ["C", 0.3333, 0.6667, 0.1816], ["C", 0.3333, 0.1667, 0.1816], ["C", 0.5, 0.5, 0.1816], ["C", 0.6667, 0.8333, 0.1816], ["C", 0.5, 1.0, 0.1816], ["C", 0.6667, 0.3333, 0.1816], ["C", 0.8333, 0.6667, 0.1816], ["C", 0.8333, 0.1667, 0.1816], ["Si", 1.0, 0.5, 0.2237], ["Si", 0.1667, 0.8333, 0.2237], ["Si", 0.0, 0.0, 0.2237], ["Si", 0.1667, 0.3333, 0.2237], ["Si", 0.3333, 0.6667, 0.2237], ["Si", 0.3333, 0.1667, 0.2237], ["Si", 0.5, 0.5, 0.2237], ["Si", 0.6667, 0.8333, 0.2237], ["Si", 0.5, 1.0, 0.2237], ["Si", 0.6667, 0.3333, 0.2237], ["Si", 0.8333, 0.6667, 0.2237], ["Si", 0.8333, 0.1667, 0.2237], ["C", 0.1667, 0.6667, 0.2377], ["C", 0.3333, 0.0, 0.2377], ["C", 0.1667, 0.1667, 0.2377], ["C", 0.3333, 0.5, 0.2377], ["C", 0.5, 0.8333, 0.2377], ["C", 0.5, 0.3333, 0.2377], ["C", 0.6667, 0.6667, 0.2377], ["C", 0.8333, 0.0, 0.2377], ["C", 0.6667, 0.1667, 0.2377], ["C", 0.8333, 0.5, 0.2377], ["C", 0.0, 0.8333, 0.2377], ["C", 0.0, 0.3333, 0.2377], ["H", 0.1667, 0.6667, 0.2615], ["H", 0.3333, 0.0, 0.2615], ["H", 0.1667, 0.1667, 0.2615], ["H", 0.3333, 0.5, 0.2615], ["H", 0.5, 0.8333, 0.2615], ["H", 0.5, 0.3333, 0.2615], ["H", 0.6667, 0.6667, 0.2615], ["H", 0.8333, 0.0, 0.2615], ["H", 0.6667, 0.1667, 0.2615], ["H", 0.8333, 0.5, 0.2615], ["H", 0.0, 0.8333, 0.2615], ["H", 0.0, 0.3333, 0.2615], ["O", 0.2835, 0.5795, 0.9066], ["N", 0.925, 0.7049, 0.8167], ["Zr", 0.8278, 0.478, 0.6756], ["O", 0.3772, 0.3349, 0.9127], ["Zr", 0.0939, 0.1643, 0.7878], ["N", 0.5999, 0.2288, 0.8598], ["O", 0.3555, 0.1495, 0.9631], ["O", 0.2777, 0.3996, 0.7992], ["O", 0.771, 0.308, 0.701], ["O", 0.3442, 0.9714, 0.7893], ["Zr", 0.037, 0.562, 0.8206], ["Zr", 0.0182, 0.8529, 0.6814], ["O", 0.7063, 0.7527, 0.7504], ["N", 0.4893, 0.1561, 0.9135], ["Zr", 0.3329, 0.4685, 0.9366], ["O", 0.5527, 0.2644, 0.736], ["O", 0.2916, 0.0509, 0.8713], ["Zr", 0.3224, 0.1509, 0.7209], ["N", 0.4922, 0.5193, 0.648], ["Zr", 0.6134, 0.5225, 0.7461], ["O", 0.9818, 0.9785, 0.964], ["O", 0.6591, 0.5185, 0.8515], ["Si", 0.6774, 0.2163, 0.7293], ["O", 0.9771, 0.6722, 0.6961], ["O", 0.9846, 0.1801, 0.6936], ["O", 0.345, 0.1553, 0.6441], ["Si", 0.9023, 0.0578, 0.6682], ["O", 0.2821, 0.1597, 0.7658], ["N", 0.797, 0.4127, 0.817], ["Si", 0.6723, 0.0025, 0.9489], ["O", 0.4946, 0.254, 0.8063], ["Si", 0.3392, 0.1158, 0.7957], ["Zr", 0.5516, 0.0327, 0.8792], ["O", 0.6865, 0.5481, 0.7028], ["Si", 0.1159, 0.297, 0.7141], ["O", 0.9616, 0.4861, 0.9624], ["O", 0.1976, 0.8275, 0.9657], ["O", 0.873, 0.8866, 0.8442], ["Zr", 0.2599, 0.1039, 0.914], ["O", 0.3825, 0.0427, 0.6927], ["Zr", 0.2954, 0.6732, 0.8641], ["O", 0.9818, 0.4993, 0.6462], ["Zr", 0.8723, 0.0021, 0.8804], ["O", 0.0978, 0.9086, 0.9224], ["O", 0.4966, 0.5093, 0.9636], ["Zr", 0.6551, 0.6785, 0.671], ["O", 0.2641, 0.6648, 0.8059], ["O", 0.6748, 0.3579, 0.6452], ["O", 0.7948, 0.2798, 0.7565], ["Si", 0.9401, 0.8498, 0.9391], ["O", 0.1754, 0.3307, 0.9626], ["O", 0.2587, 0.2823, 0.7048], ["O", 0.4233, 0.4843, 0.7473], ["Zr", 0.4441, 0.8626, 0.8], ["Si", 0.7615, 0.0775, 0.819], ["Si", 0.6383, 0.2574, 0.8234], ["O", 0.0466, 0.4765, 0.778], ["O", 0.3599, 0.8471, 0.8986], ["Si", 0.9419, 0.3023, 0.7705], ["N", 0.5216, 0.0111, 0.9623], ["O", 0.8356, 0.1328, 0.6464], ["O", 0.8379, 0.9038, 0.688], ["Zr", 0.2681, 0.5343, 0.7671], ["O", 0.1813, 0.4705, 0.7083], ["O", 0.757, 0.4608, 0.9156], ["Zr", 0.0634, 0.8748, 0.8444], ["N", 0.8724, 0.6838, 0.9578], ["Zr", 0.3136, 0.5177, 0.6705], ["O", 0.9733, 0.9596, 0.7783], ["Zr", 0.7957, 0.8053, 0.795], ["O", 0.5041, 0.6932, 0.6969], ["O", 0.835, 0.6759, 0.6467], ["O", 0.6797, 0.912, 0.8025], ["O", 0.6844, 0.011, 0.9132], ["Si", 0.244, 0.1634, 0.8557], ["O", 0.6417, 0.3059, 0.9653], ["O", 0.6745, 0.837, 0.6429], ["O", 0.3201, 0.6443, 0.9635], ["Si", 0.5118, 0.1596, 0.95], ["O", 0.0366, 0.6335, 0.9155], ["Si", 0.3578, 0.0209, 0.6581], ["O", 0.8144, 0.1418, 0.964], ["O", 0.0038, 0.0155, 0.6459], ["O", 0.1273, 0.9829, 0.7132], ["N", 0.0994, 0.1159, 0.8783], ["O", 0.6237, 0.0431, 0.7282], ["Zr", 0.2363, 0.7308, 0.9318], ["O", 0.6337, 0.1148, 0.8075], ["O", 0.4485, 0.8819, 0.8452], ["O", 0.3811, 0.325, 0.8562], ["Zr", 0.4616, 0.4827, 0.8252], ["O", 0.4453, 0.6286, 0.8461], ["N", 0.65, 0.5683, 0.7951], ["Zr", 0.5816, 0.3628, 0.8891], ["O", 0.1094, 0.4921, 0.8515], ["O", 0.481, 0.9958, 0.6435], ["Si", 0.7609, 0.5488, 0.8211], ["O", 0.3206, 0.6672, 0.6446], ["O", 0.1775, 0.3512, 0.6451], ["Si", 0.896, 0.5557, 0.9372], ["O", 0.661, 0.8562, 0.9637], ["N", 0.0707, 0.2783, 0.7508], ["O", 0.1906, 0.8773, 0.6476], ["N", 0.9191, 0.1923, 0.8006], ["O", 0.1469, 0.7478, 0.8496], ["N", 0.4298, 0.7485, 0.7598], ["Zr", 0.5873, 0.8364, 0.7307], ["N", 0.202, 0.0884, 0.8206], ["O", 0.838, 0.8552, 0.9133], ["N", 0.753, 0.0671, 0.8561]]}, "definitions": "The barrier for holes is the channel's valence edge less the insulator's, and that for electrons is the insulator's conduction edge less the channel's. By our own rule, the glass's valence edge passes over one filled level for every 20 anions, which in oxides usually puts it 0.2 to 0.7 eV under the highest, and with nitrogen can put it further. Its conduction edge passes over up to as many empty levels that are spread over fewer than ten atoms.", "run_times": ["r²SCAN and HSE06 on the channel's crystal (8 atoms): 8 s on 16 vCPUs (Intel Xeon).", "melt, quench and vibrations of the glass with PET-MAD, 6 runs (107 atoms): 1,816 to 1,917 s each on 4 vCPUs (AMD EPYC).", "r²SCAN relaxation of the glass in the DFT code, 6 runs (107 atoms): 194 to 818 s each on 16 vCPUs (Intel Xeon).", "levels of the glass in the DFT code, once with HSE06 and twice with dielectric-dependent PBE0, 6 runs (107 atoms): 293 to 1,226 s each on 16 vCPUs (Intel Xeon).", "melt and quench of the insulator on the channel with PET-MAD, 10 runs (278 atoms): 1,260 to 1,897 s each on 16 vCPUs (AMD EPYC).", "r²SCAN relaxation of the stack in the DFT code, 10 runs (374 atoms): 201 to 649 s each on 16 vCPUs (Intel Xeon)."]}